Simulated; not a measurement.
{"formula": "RbPbIO6", "space_group": "P6_322", "property": "surface energy and band edges", "of": {"face": "(1 0 -1 2)", "termination": "O, with O at 0.17 Å and 2 O at 0.30 Å beneath it as cut"}, "method": {"name": "r²SCAN on a slab, with HSE06 for the band edges that are marked so", "program": "dft", "known_error": "In our tests on ten faces, ionisation energies were on average 0.4 eV off in HSE06 and 0.8 in r²SCAN, and up to 1.1 and 1.7 too low (MgO), and seven faces' affinities 0.3 and 0.4 eV off on average, and up to 0.9 and 1.2; the surface energy is untested."}, "notes": ["The band edges are the crystal's own, and leave out the face's states in the gap.", "The cut breaks 4.7 Rb–O (2.90 Å), 2.3 I–O (1.90 Å) and 2.3 Pb–O (2.18 Å) bonds per nm², for the two new faces together.", "The slab is bare and stoichiometric. A learned potential (PET-OMat) chose its cut and starting positions, from which r²SCAN relaxed it, with its middle held. A reconstruction may have been missed.", "The remaining notes are on the crystal's structure and ground state.", "The gap in r²SCAN is typically 20 to 30% too narrow, by our tests."], "values": {"surface_energy_J_per_m2": 0.6, "ionisation_energy_eV": 7.62, "electron_affinity_eV": 5.56, "ionisation_energy_hse06_eV": 8.41, "electron_affinity_hse06_eV": 5.37, "gap_at_face_eV": 0.64, "filled_surface_states_above_valence_top_eV": 1.17, "empty_surface_states_below_conduction_bottom_eV": 0.24, "tensile_surface_stress_averaged_over_directions_N_per_m": 0.1, "outer_atoms_move_out_from_slab_middle_A": {"O": -0.28}}, "structure": {"cell": {"a": 5.469, "c": 12.496}, "sites": [["Rb", "2a", 0, 0, 0], ["Pb", "2c", "1/3", "2/3", 0.25], ["I", "2d", "1/3", "2/3", 0.75], ["O", "12i", 0.039, 0.3994, 0.8387]], "relaxed_in": "r²SCAN", "starting_structure": "a calculated one from the Materials Project", "slab": {"atoms": 90, "thickness_A": 18.9, "surface_cell": {"a": 5.47, "b": 15.68, "gamma": 90.0}}}, "ground_state": {"method": "r²SCAN", "program": "dft", "energy_above_hull_meV_per_atom": 33, "magnetic_order": "none"}, "notes_on_the_results": {"notes": ["The values leave out spin–orbit coupling, which takes the crystal's gap from 2.05 to 2.07 eV, and can move both band edges.", "Another cut of this face gives 0.71 J/m²."]}, "run_times": {"this_property": ["The learned potential PET-OMat, first guess at the structure, which DFT may not use (18 atoms): 10 s on 4 vCPUs (AMD EPYC).", "The learned potential PET-OMat, screening and relaxations of candidate slabs, 3 runs (at most 128 atoms): from 2.9 min (1 face) to 14 min (13 faces) on 16 vCPUs, summing to 22 min.", "r²SCAN relaxation in a fixed cell, 9 runs (cell with vacuum): from 33 s (36 atoms, 6 k-points, 5 steps) to 3.8 min (90 atoms, 10 k-points, 8 steps) on 16 vCPUs, summing to 12 min.", "r²SCAN single point, 12 runs: from 17 s (54 atoms, 6 k-points, cell with vacuum) to 2.1 min (90 atoms, 50 k-points, cell with vacuum) on 16 vCPUs, summing to 10 min.", "r²SCAN single point, 3 runs: from 33 s (36 atoms, 6 k-points, cell with vacuum) to 48 s (18 atoms, 108 k-points) on 4 vCPUs (AMD EPYC), summing to 2.0 min.", "r²SCAN single point with band energies, 3 runs (12 k-points, bands at 18 k-points, cell with vacuum): from 73 s (72 atoms) to 3.4 min (90 atoms) on 16 vCPUs (AMD EPYC), summing to 6.9 min.", "r²SCAN single point with band energies, 2 runs (18 atoms, bands at 1 k-point): 10 s (32 k-points) and 12 s (50 k-points) on 4 vCPUs (AMD EPYC).", "HSE06 single point with band energies (18 atoms, 50 k-points, bands at 1 k-point): 36 s on 16 vCPUs (AMD EPYC).", "HSE06 single point, 4 runs (cell with vacuum): from 61 s (36 atoms, 6 k-points) to 4.5 min (54 atoms, 8 k-points) on 16 vCPUs (AMD EPYC), summing to 10 min.", "Together these used 17 vCPU-hours.", "These runs were for 4 cuts of its faces together."]}}